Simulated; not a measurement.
{"material": "Pnnm PtGe₂(010) on Pnma CsPbBr₃(010)", "family": "metals on semiconductors and insulators", "design": {"substrate": "CsPbBr3", "film": "PtGe2", "fit": 1}, "method": "One abrupt interface between two stoichiometric slabs in vacuum, at 0 K, with the film strained to the substrate. Indices are on the axes of each space group's standard setting. Each crystal was relaxed beforehand in r²SCAN+rVV10 in VASP. The learned potential PET-MAD ranked its faces and endings, and with D3 chose the arrangement, and but for magnetic metals and some other magnets set the film's thinning and inner displacements and each slab's far face, which DFT holds as they are. r²SCAN+rVV10 in our DFT code (PAW, 480 eV, dipole correction) relaxed up to 6 Å on each side of the interface, and the same atoms of each slab alone, for up to three pairs of endings. The values are those of the pair with the highest work of separation less the cost of its two cuts, which is the potential's less what the bare slabs gain in DFT. Band edges are those of the unstrained bulk crystals in HSE06, plus any spin–orbit shift, lined up by the atoms' potentials in each slab's middle, and followed to the interface along any field there. The spin–orbit shifts of CsPbBr₃ are HSE06's own, on that build. They're how far the whole zone's edges move, against the mean potential, when the coupling is turned on.", "check_against_measurements": {"summary": "The barriers were compared with published measurements on 249 pairs, whatever face was measured and with a pair's two barriers related by its measured gap, and were 0.45 eV off for electrons and 0.53 for holes (root mean square), with the largest misses on wide gaps. Their differences between two substrates under one metal beat predicting none, though for electrons only narrowly without the gaps of over 5 eV, but those between two metals on one substrate didn't: they were 0.44 eV off against 0.38, though 70% of those measured at 0.2 eV or more had the right sign. The works were compared with those of 62 pairs, mostly from liquid drops on ceramics or glass and then raised by 28% (the median by which the solid metals' calculated surface energies exceed their liquids' measured surface tensions), and were 0.76 J/m² too high on average, most of all on nitrides, SiC and diamond, and their differences were worse than predicting none (1.04 against 0.54 J/m²). The dipole is unchecked. Where two metals' barriers were calculated to differ by 0.65 eV or more, the measured difference was typically a third of that, so a ranking of metals is the calculation's, and may not hold in real contacts. The 25 electron barriers that were calculated at 0.6 eV or less, with 1.5 eV or more for holes, were 0.5 eV too low on average. About a fifth of the library was added after this comparison: most of its magnets, ordered alloys and semimetals, every crystal of over 24 atoms, and those with Pr, Nd or a noble gas. Eleven electron barriers with those metals, seven of them Cr's, were then 0.77 eV off, or 0.43 without Cr on BN, which was 2.2 eV too low. Three more were stopped unfinished.", "properties": {"electron barrier": {"bar": "missed, with an error in a change of substrate of 0.63 eV, against a bar of 0.40 and 1.31 for predicting no change", "least_change_taken_as_resolved": "0.65 eV"}, "hole barrier": {"bar": "missed, with an error in a change of substrate of 0.80 eV, against a bar of 0.40 and 1.71 for predicting no change", "least_change_taken_as_resolved": "0.8 eV"}}, "failed": {"a barrier's change between two metals on one substrate": "an error of 0.44 eV, against a bar of 0.40 and 0.38 for predicting no change", "work of separation": "an error in a change of 1.04 J/m², against a bar of 0.45 and 0.54 for predicting no change"}}, "known_limit": "Against measurements of liquid metals on crystals with a gap, this method's works of separation did worse than predicting no change. They are those of ideal, clean faces, and can be many times the measured ones, above all on diamond, SiC and nitrides.", "warnings": ["Nothing tests how far the two crystals would react in time, or whether this interface could be grown. Other faces, endings or oxygen contents can give very different values."], "caution": "Some of these results are doubtful; see the notes after them.", "substrate": {"formula": "CsPbBr3", "space_group": "Pnma", "lattice_lengths_A": [8.429, 11.757, 7.938], "face": "(010)", "cells_in_the_ending": 1, "outer_planes_before_relaxing": "Br₂, Pb₂ at 0.4 Å, Br₂ at 0.8 Å", "on_the_relaxed_bare_face": "each element's outermost atom lies at a depth of 0.0 Å for Br, 0.2 Å for Pb and 3.1 Å for Cs", "hse06_gap_eV": 1.47, "r2scan_rvv10_gap_without_spin_orbit_coupling_eV": 2.33, "spin_orbit_coupling_included": true, "bare_ionisation_energy_eV": 5.86, "bare_electron_affinity_eV": 4.39}, "film": {"formula": "PtGe2", "space_group": "Pnnm", "lattice_lengths_A": [5.759, 6.216, 2.939], "face": "(010)", "cells_in_the_ending": 1, "outer_planes_before_relaxing": "Ge, Pt at 0.8 Å, Ge at 1.6 Å", "on_the_relaxed_bare_face": "each element's outermost atom lies at a depth of 0.0 Å for Ge and 0.9 Å for Pt", "note": "The lattice lengths are the unstrained crystal's, and the bare levels the strained film's.", "bare_work_function_eV": 4.75}, "fit": "4 cells of PtGe₂(010) on 1 of CsPbBr₃(010), with [10-2] along [001], in 66.9 Å² and 88 atoms; the film is strained by +2.6% and −3.7% in the plane and +0.6% along its normal", "values": {"electron_barrier_eV": 0.64, "hole_barrier_eV": 0.83, "work_of_separation_J_per_m2": 0.62, "shortest_distance_across_A": 2.57, "interface_dipole_eV": -0.28}, "standard_errors": {}, "definitions": {"electron_barrier_eV": "The substrate's conduction edge less the Fermi level.", "hole_barrier_eV": "The Fermi level less the substrate's valence edge.", "work_of_separation_J_per_m2": "The energy to part the interface into two relaxed slabs, with the film still strained.", "shortest_distance_across_A": "The shortest distance between an atom of the substrate and one of the film.", "interface_dipole_eV": "How far joining raises the film's levels against the substrate's, from where a common vacuum level puts them."}, "search": ["the learned potential PET-MAD, with D3's dispersion, relaxed 32 placings of 2 pairs of endings, and has a work of separation of 0.58 J/m² for this one", "CsPbBr₃ ends, before relaxing and in one cell of its face, in Br₂, Pb₂ at 0.4 Å, Br₂ at 0.8 Å", "PtGe₂ ends, before relaxing and in one cell of its face, in Ge, Pt at 0.8 Å, Ge at 1.6 Å"], "other_endings": null, "bonding": "shortest distance across 2.57 Å (Ge–Br, the film's atom first); contacts within 1.17 times their covalent radii and 0.7 Å of both atoms' shortest: Ge–Br 3.0 per nm² at 2.57–2.68 Å, Pt–Br 1.5 per nm² at 2.88 Å, Pt–Pb 3.0 per nm² at 2.88–2.89 Å", "structure": {"cell_A": [[7.938, 0.0, 0.0], [0.0, 8.429, 0.0], [0.0, 0.0, 48.0]], "symbols": "Cs Cs Br Br Br Br Pb Pb Br Br Cs Cs Br Br Br Br Pb Pb Br Br Cs Cs Br Br Br Br Pb Pb Br Br Cs Cs Br Br Br Br Pb Pb Br Br Ge Pt Ge Ge Pt Ge Ge Pt Ge Ge Pt Ge Ge Pt Ge Ge Pt Ge Ge Pt Ge Ge Pt Ge Ge Pt Ge Ge Pt Ge Ge Pt Ge Ge Pt Ge Ge Pt Ge Ge Pt Ge Ge Pt Ge Ge Pt Ge", "substrate_atoms": 40, "positions_from_the_learned_potential_A": [[4.01, 7.87, 7.27], [7.91, 3.66, 7.27], [3.62, 4.26, 6.99], [0.33, 0.03, 6.99], [5.49, 1.66, 9.59], [6.42, 5.88, 9.6], [3.96, 4.21, 9.91], [0.01, 8.42, 9.91], [2.47, 6.78, 10.38], [1.5, 2.57, 10.38], [3.79, 0.58, 12.94], [0.18, 4.8, 12.94], [4.48, 4.18, 12.94], [7.43, 8.4, 12.94], [1.51, 2.56, 15.48], [2.46, 6.78, 15.48], [0.0, 0.0, 15.88], [3.97, 4.21, 15.88], [6.43, 5.87, 16.29], [5.48, 1.65, 16.29], [4.15, 7.85, 18.82], [7.76, 3.63, 18.82], [3.46, 4.25, 18.82], [0.51, 0.03, 18.82], [5.48, 1.65, 21.35], [6.43, 5.87, 21.35], [3.97, 4.21, 21.76], [0.0, 0.0, 21.76], [2.46, 6.78, 22.17], [1.51, 2.56, 22.17], [3.8, 0.61, 24.65], [0.17, 4.81, 24.53], [4.38, 4.18, 24.7], [7.41, 0.04, 24.69], [1.18, 2.75, 27.61], [2.2, 6.8, 26.96], [7.73, 8.33, 27.95], [3.73, 4.38, 27.9], [6.67, 5.48, 27.72], [5.25, 1.73, 28.03], [7.47, 7.98, 41.01], [5.12, 7.75, 40.06], [4.71, 5.3, 39.4], [5.68, 0.06, 37.79], [4.08, 4.6, 37.03], [4.44, 7.01, 36.21], [7.43, 8.05, 34.73], [5.09, 7.77, 33.92], [4.68, 5.33, 33.12], [5.75, 0.05, 31.58], [4.07, 4.72, 30.76], [4.42, 7.1, 29.97], [5.48, 1.66, 41.01], [3.13, 1.42, 40.06], [2.72, 7.41, 39.4], [3.69, 2.17, 37.79], [2.1, 6.71, 37.03], [2.46, 0.68, 36.21], [5.44, 1.75, 34.72], [3.09, 1.46, 33.91], [2.71, 7.43, 33.22], [3.73, 2.25, 31.6], [2.12, 6.67, 30.96], [2.61, 0.57, 30.14], [3.5, 3.77, 41.01], [1.15, 3.53, 40.06], [0.74, 1.09, 39.4], [1.71, 4.28, 37.79], [0.11, 0.38, 37.03], [0.47, 2.79, 36.21], [3.44, 3.87, 34.72], [1.08, 3.51, 33.88], [0.72, 1.08, 33.13], [1.79, 4.28, 31.59], [0.21, 0.33, 30.77], [0.5, 2.71, 30.19], [1.52, 5.87, 41.01], [7.1, 5.64, 40.06], [6.69, 3.19, 39.4], [7.66, 6.38, 37.79], [6.06, 2.49, 37.03], [6.43, 4.9, 36.21], [1.44, 5.93, 34.74], [7.04, 5.63, 33.89], [6.64, 3.18, 33.1], [7.71, 6.42, 31.61], [6.05, 2.45, 30.78], [6.45, 4.85, 30.21]], "relaxed_positions_A": [[4.01, 7.87, 7.27], [7.91, 3.66, 7.27], [3.62, 4.26, 6.99], [0.33, 0.03, 6.99], [5.49, 1.66, 9.59], [6.42, 5.88, 9.6], [3.96, 4.21, 9.91], [0.01, 8.42, 9.91], [2.47, 6.78, 10.38], [1.5, 2.57, 10.38], [3.79, 0.58, 12.94], [0.18, 4.8, 12.94], [4.48, 4.18, 12.94], [7.43, 8.4, 12.94], [1.51, 2.56, 15.48], [2.46, 6.78, 15.48], [0.0, 0.0, 15.88], [3.97, 4.21, 15.88], [6.43, 5.87, 16.29], [5.48, 1.65, 16.29], [4.15, 7.85, 18.82], [7.76, 3.63, 18.82], [3.46, 4.25, 18.82], [0.51, 0.03, 18.82], [5.48, 1.65, 21.35], [6.43, 5.87, 21.35], [3.97, 4.21, 21.76], [0.0, 0.0, 21.76], [2.46, 6.78, 22.17], [1.51, 2.56, 22.17], [3.82, 0.61, 24.62], [0.16, 4.82, 24.49], [4.36, 4.19, 24.73], [7.43, 0.05, 24.71], [1.15, 2.74, 27.59], [2.22, 6.8, 26.96], [7.76, 8.32, 27.91], [3.71, 4.37, 27.87], [6.63, 5.49, 27.71], [5.33, 1.8, 28.06], [7.46, 7.95, 40.98], [5.11, 7.72, 40.03], [4.7, 5.27, 39.37], [5.67, 0.03, 37.76], [4.07, 4.57, 37.0], [4.43, 6.98, 36.18], [7.45, 8.04, 34.68], [5.11, 7.76, 33.9], [4.68, 5.35, 33.09], [5.75, 0.07, 31.56], [4.06, 4.77, 30.71], [4.38, 7.14, 29.97], [5.48, 1.63, 40.98], [3.12, 1.39, 40.03], [2.71, 7.38, 39.37], [3.68, 2.14, 37.76], [2.09, 6.68, 37.0], [2.45, 0.65, 36.18], [5.45, 1.74, 34.68], [3.11, 1.47, 33.9], [2.73, 7.45, 33.23], [3.71, 2.23, 31.56], [2.1, 6.67, 31.02], [2.62, 0.54, 30.06], [3.49, 3.74, 40.98], [1.14, 3.5, 40.03], [0.73, 1.06, 39.37], [1.7, 4.25, 37.76], [0.1, 0.36, 37.0], [0.46, 2.76, 36.18], [3.44, 3.87, 34.67], [1.08, 3.48, 33.85], [0.76, 1.06, 33.09], [1.79, 4.25, 31.57], [0.24, 0.3, 30.74], [0.5, 2.69, 30.18], [1.51, 5.84, 40.98], [7.09, 5.61, 40.03], [6.68, 3.16, 39.37], [7.65, 6.35, 37.76], [6.06, 2.46, 37.0], [6.42, 4.87, 36.18], [1.44, 5.92, 34.7], [7.04, 5.59, 33.86], [6.66, 3.18, 33.08], [7.69, 6.4, 31.6], [6.05, 2.49, 30.76], [6.42, 4.87, 30.19]], "largest_force_eV_per_A": 0.021}, "notes_on_the_results": {"warnings": ["Alone, the slab of CsPbBr₃ carries a field, by which its bare levels were moved 0.14 eV.", "The calculated cell of CsPbBr₃ differs in shape from its measured one by over 5%, so the fit and the strains may not be the real crystal's.", "The comparison with measurements had no search of the whole zone, and took every spin–orbit shift from r²SCAN, so it doesn't test how the edges of CsPbBr₃ are found here."], "why_null": "Values of other_endings that aren't known to be sound are left out."}, "run_times": ["structure search with the learned potential PET-MAD and D3 (88 atoms): 103 s on 16 vCPUs (AMD EPYC).", "r²SCAN+rVV10 potentials and edges of a bulk crystal in our DFT code (20 atoms): 8 s on 16 vCPUs (AMD EPYC).", "HSE06 band edges of a bulk crystal in our DFT code (20 atoms): 24 s on 60 vCPUs (AMD EPYC).", "r²SCAN+rVV10 relaxation of a slab in our DFT code, 5 runs (40 to 88 atoms): 30 to 537 s each on 16 vCPUs (Intel Xeon).", "r²SCAN+rVV10 single point of a slab in our DFT code, 5 runs (40 to 88 atoms): 25 to 146 s each on 16 vCPUs (AMD EPYC, Intel Xeon).", "HSE06 band edges of CsPbBr₃, at listed points and over the zone, in our DFT code (20 atoms): 19 s on 16 vCPUs (AMD EPYC).", "HSE06 band edges of CsPbBr₃ over the zone, without and with spin–orbit coupling, each started from r²SCAN, in our DFT code (20 atoms): 194 s on 16 vCPUs (Intel Xeon)."]}